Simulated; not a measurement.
{"formula": "Rb2MnNp2S6", "space_group": "C2/m", "property": "refractive index and optical absorption", "method": {"name": "r²SCAN+rVV10 by independent particles, moved to HSE06's gap, without excitons, local fields, phonons or spin–orbit coupling", "program": "dft", "known_error": "We have no test on magnets, and in our tests on 54 other crystals with direct gaps over 1.2 eV, it missed the refractive index measured below the gap by 3% on average."}, "notes": ["Spin–orbit coupling, which is left out, splits a partly filled f shell, and may change the gap and this spectrum markedly.", "The onsets share the error of HSE06's gap. We have no test on such magnets, and in our tests on four magnetic dioxides of actinides HSE06 missed the measured gap by 0.3 eV on average.", "The remaining notes are on the crystal's structure and ground state.", "A partly filled 5f shell has several states in r²SCAN, and a calculation can end in one that is up to 0.1 eV per atom above the lowest, with another gap and another ranking of the magnetic orders.", "The ground state's moments on neptunium are the spins alone, without the orbital moments that spin–orbit coupling brings. The real moments on neptunium, and their order, may be quite different, or they may vanish.", "r²SCAN puts the filled 5f levels of neptunium too high and the empty ones too low, so the real gap may be much wider than r²SCAN's.", "With spin–orbit coupling a gap in r²SCAN+rVV10 is usually too narrow, so it needn't be nearer the real one than the gap without.", "r²SCAN+rVV10 can choose the wrong magnetic order, or give one to a crystal that really has none."], "caution": "Some of these results are doubtful; see the notes after them.", "values": {"refractive_index_at_long_wavelengths": 2.24, "electronic_permittivity": 5.03, "refractive_index_at_589_nm": 2.52, "refractive_index_at_589_nm_by_polarisation": {"perpendicular to the ab plane": 2.15, "at 34° from b": 2.59, "at 34° from a": 2.79}, "birefringence_at_long_wavelengths": 0.28, "birefringence_at_589_nm": 0.635, "abbe_number": null, "onset_of_direct_absorption_at_1_per_μm_eV": 2.21, "onset_above_band_gap_eV": 0.04, "onset_of_direct_absorption_at_10_per_μm_eV": 2.38, "direct_absorption_at_589_nm_per_μm": 0, "efficiency_of_an_ideal_solar_cell_0.5_μm_thick_by_direct_absorption_percent": 17.9}, "structure": {"cell": {"a": 6.809, "b": 11.775, "c": 8.071, "beta": 105.98}, "sites": [["Rb", "4g", 0, 0.1642, 0], ["Mn", "2c", 0, 0, 0.5], ["Np", "4h", 0, 0.3337, 0.5], ["S", "4i", 0.2644, 0, 0.316], ["S", "8j", 0.2265, 0.1656, 0.6867]], "relaxed_in": "r²SCAN+rVV10", "starting_structure": "a calculated one from the Alexandria database"}, "ground_state": {"method": "r²SCAN+rVV10", "program": "dft", "energy_above_hull_meV_per_atom": 34, "magnetic_order": "antiferromagnetic"}, "notes_on_the_results": {"notes": ["Every transition is moved up by 1.21 eV, which makes the least direct gap 2.21 eV, as in HSE06. The band gap in HSE06 is 2.17 eV, and without phonons nothing is absorbed between the two.", "The transition across r²SCAN+rVV10's least direct gap is weak: its Kane energy 2|p|²/m is 0.10 eV, as a mean over polarisations. That is summed over the 2 transitions within about 0.03 eV of the lowest. The first transition at that point whose mean Kane energy is 1 eV or more lies 2.84 eV higher.", "Some polarisation reaches 1 per μm at 2.21 eV, and at 2.64 eV all of them do, a spread of 0.43 eV. The first polarisation lies at 37° from a and the last nearly perpendicular to the ab plane, 88° apart.", "Up to 9 eV, the mean ε₂, smoothed by 0.1 eV, has peaks of 1.5 at 2.8 eV, 3.4 at 4.0 eV, 5.3 at 6.2 eV and 4.0 at 7.2 eV.", "The mean index rises by 0.1014 from 656 to 486 nm, for an Abbe number of 15.1, which doesn't count, since the crystal absorbs at or near those wavelengths.", "Sunlight (AM1.5G) offers 11.1 mA/cm² above the band gap of 2.17 eV, of which a film 500 nm thick on a mirror, with no reflection at its front, absorbs 10.4. With only the radiative loss of a perfect absorber with that gap, a film's efficiency would be 17.9%. That is as uncertain as the absorption near the edge.", "The shift exceeds the gap that it corrects, so the strength of the absorption near the edge is uncertain. Where that absorption is strong, the index is uncertain too, even at long wavelengths. In a magnet one shift for all transitions is crude, and those within an ion's own shell, which colour many such crystals, are missing. Its magnetic order, with its orbitals, has less symmetry than the given structure, and so adds to any difference between polarisations. Domains, or warmth, would average that part out. With Np, spin–orbit coupling could lower the edge by anything from almost nothing to about 1.2 eV, and no value from this spectrum is corrected for that. If p, d or f levels of Np form a band edge, spin–orbit coupling mixes them, which can brighten a weak or forbidden transition, though not one that parity forbids, and can shrink the spread between polarisations. r²SCAN+rVV10 misplaces the f levels of Np, so the transitions from or to them are unreliable."]}, "run_times": {"this_property": ["HSE06 single point with band energies, 2 runs (22 atoms, 18 k-points, bands at 7 k-points, spin-polarised): 19 to 29 min each on 32 vCPUs (Intel Xeon).", "PBEsol+U single point, 2 runs (22 atoms, 6 k-points, spin-polarised): 20 s to 5.9 min each on 4 vCPUs (Intel Xeon).", "PBEsol+U search for the lowest filling of the orbitals (22 atoms, 6 k-points, spin-polarised, light settings): 4.0 min on 4 vCPUs (Intel Xeon).", "r²SCAN+rVV10 single point with independent-particle optics, with its SCF unconverged, 2 runs (22 atoms, 72 k-points, spin-polarised): 9.9 min (168 empty bands) and 13 min (1 k-point for the optics, 92 empty bands) on 16 vCPUs (Intel Xeon).", "r²SCAN+rVV10 single point with independent-particle optics, 2 runs (22 atoms, 72 k-points, spin-polarised): 14 min (1 k-point for the optics, 92 empty bands) and 28 min (168 empty bands, k·p interpolation between the k-points) on 32 vCPUs (Intel Xeon).", "Together these used 55 vCPU-hours."]}}